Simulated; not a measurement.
{"formula": "Rb3NaAu2Sb2", "space_group": "Pm", "property": "effective masses", "method": {"name": "r²SCAN+rVV10 without spin–orbit coupling or phonons, as the bare bands' conductivity masses, averaged over each edge's carriers at 300 K", "program": "The DFT code and BoltzTraP2 26.3.1", "known_error": "In our tests against HSE06 with spin–orbit coupling, r²SCAN's mean masses were 8% off for the electrons of 12 semiconductors and 13% off for the holes of nine, which were mostly too light."}, "notes": ["A carrier's mass is the harmonic mean over directions.", "The distance to the next band is the least at one k-point, among the states within 0.1 eV of the edge.", "Spin–orbit coupling on its heavy atoms can change the masses markedly.", "Coordinates of k are in the reciprocal axes of the conventional cell.", "The remaining notes are on the crystal's structure and ground state.", "Without spin–orbit coupling, a narrow gap in r²SCAN+rVV10 of a compound of Sb, Te, Hg or Tl can be too wide as well as too narrow."], "values": {"electron_mass_mₑ": 0.36, "electron_masses_by_direction_mₑ": {"along b": 0.18, "at 19° from c": 0.61, "at 19° from the normal to the bc plane": 0.78}, "electron_density_of_states_mass_mₑ": 0.42, "effective_density_of_conduction_states_at_300_K_per_cm3": 6.9e+18, "conduction_bottom_at": "Γ", "distance_to_the_next_conduction_band_eV": 0.78, "hole_mass_mₑ": 2.2, "hole_masses_by_direction_mₑ": {"at 20° from the normal to the ab plane": 1.7, "along b": 2.1, "at 20° from a": 3.5}, "hole_density_of_states_mass_mₑ": 4.1, "effective_density_of_valence_states_at_300_K_per_cm3": 2.1e+20, "valence_top_at": "zone-boundary point k = (0.5, 0, −0.5)", "distance_to_the_next_valence_band_eV": 0.32}, "structure": {"cell": {"a": 6.261, "b": 6.495, "c": 6.967, "beta": 107.13}, "sites": [["Rb", "1a", 0, 0, 0], ["Rb", "1a", 0.3713, 0, 0.6853], ["Rb", "1b", 0.0696, 0.5, 0.3126], ["Na", "1b", 0.7129, 0.5, 0.6291], ["Au", "2c", 0.5314, 0.2508, 0.1733], ["Sb", "1a", 0.7909, 0, 0.4424], ["Sb", "1b", 0.3089, 0.5, 0.8789]], "relaxed_in": "r²SCAN+rVV10", "starting_structure": "a calculated one from the Open Quantum Materials Database"}, "ground_state": {"method": "r²SCAN+rVV10", "program": "dft", "energy_above_hull_meV_per_atom": 27, "magnetic_order": "none"}, "run_times": {"this_property": ["r²SCAN+rVV10 single point with band energies, 6 runs (8 atoms, 36 k-points): from 9 s (bands at 265 k-points) to 35 s (bands at 320 k-points) on 16 vCPUs, summing to 1.9 min.", "BoltzTraP2, band interpolation and Boltzmann transport (8 atoms, 4 bands, 726 irreducible k-points): 29 s on 4 vCPUs (AMD EPYC).", "Together these used 32 vCPU-minutes."]}}